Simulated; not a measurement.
{"formula": "Ca2Mo3As3", "space_group": "P-6m2", "property": "relaxed structure and formation energy", "method": {"name": "r²SCAN", "program": "dft", "known_error": "On compounds other than oxides and halides in our tests, it missed measured formation enthalpies by 0.06 eV per atom and volumes by 1.6% on average. Its competing phases and elements may have used any of our builds. Put on one zero, their energies agreed within 0.13 meV per atom in nine of ten, but about one magnetic run in fifty ended in another state."}, "notes": ["A learned potential took the relaxation's first steps, and DFT finished it. No distortion of lower symmetry was looked for, except any that an order of spins or orbitals brings, so the crystal may be unstable against one.", "The hull is built from a list of measured and predicted phases of these elements, in the same method. Most of those were relaxed by a learned potential and then loosely by DFT, which in a few left the potential's cell as it was.", "In our tests the cohesive energies of 22 transition metals missed by 0.4 eV per atom on average, and a compound carries its elements' errors in proportion.", "The states at the Fermi level are averaged over about 0.1 eV.", "A label such as Ca1 counts that element's sites, in the structure's order.", "Our list of phases has no other structure of this formula, so none was compared."], "values": {"formation_energy_eV_per_atom": -0.752, "energy_above_hull_meV_per_atom": 0, "cohesive_energy_eV_per_atom": 4.46, "band_gap_eV": 0.0, "states_at_fermi_level_per_eV_per_atom": 0.14, "unenhanced_sommerfeld_coefficient_mJ_per_K2_per_mol_of_atoms": 0.34, "density_g_per_cm3": 5.87, "volume_Å3_per_atom": 20.96, "magnetic_order": "none", "dimensions_of_bonding": 3, "is_polar": false, "nearest_neighbours_Å": {"Mo–Mo": 2.65, "Mo–As": 2.71, "Ca–As": 2.89}, "neighbours": {"Ca1": "6 As at 3.17 Å [CaAs₆ trigonal prism]", "Ca2": "6 As (2 at 2.89 and 4 at 3.12 Å) and 2 Mo at 3.35 Å [CaAs₆ trigonal prism]", "Mo1": "6 Mo (2 at 2.68 and 4 at 2.70 Å) and 4 As (2 at 2.71 and 2 at 2.72 Å)", "Mo2": "6 Mo (2 at 2.65 and 4 at 2.70 Å), 4 As (2 at 2.71 and 2 at 2.74 Å) and 2 Ca at 3.35 Å", "As1": "4 Mo (2 at 2.71 and 2 at 2.74 Å) and 4 Ca at 3.12 Å", "As2": "4 Mo (2 at 2.71 and 2 at 2.72 Å) and 4 Ca (2 at 2.89 and 2 at 3.17 Å)"}, "shortest_distances_of_other_pairs_Å": {"Ca–Ca": 3.7}, "lowest_mixture_of_other_formulas": [{"formula": "Ca5As4", "space_group": "Cmce", "share_of_atoms": 0.45, "formation_energy_eV_per_atom": -1.354, "structure_is_by_analogy": true}, {"formula": "Mo5As4", "space_group": "I4/m", "share_of_atoms": 0.394, "formation_energy_eV_per_atom": -0.315, "structure_is_from": "the Materials Project"}, {"formula": "Mo", "share_of_atoms": 0.156}], "energy_above_that_mixture_meV_per_atom": -19}, "structure": {"cell": {"a": 9.345, "c": 4.434}, "sites": [["Ca", "1a", 0, 0, 0], ["Ca", "3k", 0.2013, 0.7987, 0.5], ["Mo", "3j", 0.7624, 0.2376, 0], ["Mo", "3k", 0.5722, 0.4278, 0.5], ["As", "3j", 0.473, 0.527, 0], ["As", "3k", 0.8599, 0.1401, 0.5]], "relaxed_in": "r²SCAN", "before_relaxation": {"source": "a guess, made by putting other elements into another crystal's structure, and relaxing or resizing it with learned potentials", "space_group": "P-6m2", "cell": {"a": 9.314, "c": 4.462}, "sites": [["Ca", "1a", 0, 0, 0], ["Ca", "3k", 0.2014, 0.7986, 0.5], ["Mo", "3j", 0.7639, 0.2361, 0], ["Mo", "3k", 0.571, 0.429, 0.5], ["As", "3j", 0.4753, 0.5247, 0], ["As", "3k", 0.8579, 0.1421, 0.5]]}}, "notes_on_the_results": {"notes": ["Through its 6 As, Ca1 shares faces with 2 Ca, edges with 6 Ca and 3 Mo, and corners with 18 Mo. Through its 6 As, Ca2 shares faces with 2 Mo, edges with 6 Ca and 4 Mo, and corners with 6 Ca (Ca–As–Ca 135 to 155°) and 10 Mo. Through its 4 As, Mo1 shares edges with 5 Ca and 4 Mo, and corners with 6 Ca and 4 Mo (Mo–As–Mo 59 to 109°). Through its 4 As, Mo2 shares faces with 2 Ca, edges with 4 Mo, and corners with 10 Ca and 4 Mo (Mo–As–Mo 59 to 108°).", "The formation energy is relative to fcc Ca, bcc Mo and black As (not its usual form).", "The relaxed crystal is itself among the listed phases, one built by analogy with a form of K₂Mo₃As₃.", "No lower state came from starting with parallel spins.", "Its electrons could fill whole bands, but these overlap the next by at least 0.72 eV."]}, "run_times": {"relaxation_and_ground_state": ["The learned potential PET-MAD, first guess at the structure, which DFT may not use (16 atoms): 10 s on 4 vCPUs (AMD EPYC).", "r²SCAN single point, 5 runs (16 atoms): from 36 s (128 k-points, light settings) to 85 s (297 k-points) on 4 vCPUs (Intel Xeon), summing to 5.3 min.", "r²SCAN relaxation (16 atoms, 144 k-points, 6 steps): 21 s on 16 vCPUs (Intel Xeon).", "r²SCAN single point with band energies (16 atoms, 225 k-points, bands at 88 k-points): 39 s on 16 vCPUs (Intel Xeon).", "Together these used 38 vCPU-minutes."]}}